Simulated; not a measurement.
{"material": "amorphous Si₆₇C₃₃ at 2.352 g/cm³", "nominal_atomic_percent": {"C": 33.0, "Si": 67.0}, "how_its_cells_were_made": "Learned potentials (NEPs) cooled 6 melts of about 100 atoms (starting temperature 3100 to 3300 K) at 7.1 to 110 K/ps, at the stated density. Of several coolings of each, the amorphous one of lowest energy was annealed by the learned potential PET-MAD. The amorphous ones were 6 from the NEP fitted to PBEsol. VASP, in r²SCAN+rVV10 without spin, then relaxed each glass's atoms at 0 K. Springs hindered gas molecules from forming while it was hot. The density is an input. So fast a quench leaves far more dangling bonds than a real film has, and the composition may really crystallise or unmix.", "cell": "Number 3 of 6. One cell's values scatter about the glass's.", "atoms_in_the_cell": {"C": 33, "Si": 67}, "structure": {"method": "A learned potential's quench, last relaxed in r²SCAN+rVV10 by our DFT code.", "cubic_cell_side_angstrom": 11.716, "positions_angstrom": {"C": [[6.79, 6.51, 7.92], [0.24, 3.35, 7.61], [9.29, 11.55, 4.21], [1.85, 4.17, 10.48], [5.56, 9.13, 8.34], [1.07, 6.27, 8.13], [3.3, 10.76, 9.69], [4.0, 2.13, 10.0], [2.53, 1.0, 7.5], [5.74, 0.5, 8.2], [5.12, 5.13, 5.64], [3.18, 4.13, 7.69], [4.7, 5.31, 10.29], [7.73, 4.68, 10.25], [7.51, 1.64, 5.91], [6.07, 3.53, 8.02], [4.57, 2.15, 5.62], [11.2, 8.95, 4.68], [9.03, 2.89, 8.1], [9.79, 5.79, 8.05], [7.21, 10.4, 6.2], [10.62, 3.96, 10.51], [4.1, 9.52, 3.14], [8.53, 7.58, 5.62], [6.77, 6.23, 3.35], [9.6, 7.28, 2.71], [5.89, 11.63, 3.79], [8.08, 4.6, 5.76], [0.87, 1.38, 10.1], [7.29, 9.27, 3.23], [4.1, 10.79, 6.13], [11.0, 5.55, 5.12], [5.49, 8.07, 5.42]], "Si": [[2.21, 7.12, 5.14], [9.18, 1.69, 4.92], [7.24, 8.22, 8.7], [6.59, 4.83, 4.58], [4.89, 6.05, 2.67], [2.59, 0.84, 9.38], [0.78, 5.75, 3.83], [6.09, 1.63, 4.6], [11.35, 7.04, 1.98], [7.57, 8.24, 11.36], [0.88, 8.97, 5.93], [0.45, 8.1, 8.18], [9.25, 1.02, 8.58], [5.37, 5.25, 0.41], [5.54, 9.62, 6.49], [11.41, 5.23, 7.14], [3.99, 1.99, 0.22], [4.32, 0.77, 6.9], [5.85, 9.95, 11.68], [7.5, 10.78, 4.38], [1.95, 2.8, 6.97], [0.19, 9.41, 2.94], [5.94, 3.04, 1.04], [7.36, 0.27, 7.2], [2.33, 9.55, 8.55], [10.32, 10.45, 5.57], [5.76, 2.08, 9.22], [1.02, 1.34, 0.31], [3.52, 9.71, 11.31], [7.63, 3.2, 6.95], [4.21, 11.04, 4.33], [5.78, 10.19, 2.46], [2.26, 10.86, 6.68], [8.56, 9.16, 6.7], [2.9, 2.56, 4.73], [4.75, 3.74, 6.71], [4.02, 7.95, 8.36], [2.66, 4.33, 2.99], [7.36, 2.87, 10.9], [10.05, 10.89, 2.53], [2.47, 10.46, 2.85], [9.49, 4.36, 4.49], [8.33, 6.12, 6.83], [10.55, 0.78, 0.85], [2.8, 11.62, 0.88], [2.13, 3.44, 0.63], [7.05, 7.79, 4.37], [9.67, 2.43, 11.24], [3.55, 6.96, 10.37], [10.18, 7.19, 9.3], [4.15, 7.89, 4.06], [6.29, 5.1, 9.11], [5.18, 10.72, 9.3], [9.29, 4.36, 9.22], [2.65, 5.92, 7.17], [5.41, 6.63, 6.58], [11.04, 5.87, 11.21], [7.61, 5.84, 0.09], [10.11, 7.35, 4.6], [8.72, 8.89, 2.03], [7.01, 3.04, 3.1], [8.43, 5.76, 2.5], [1.41, 5.96, 10.05], [10.48, 2.24, 7.05], [3.47, 3.94, 9.62], [10.86, 0.43, 10.19], [0.45, 3.19, 9.65]]}}, "density": {"method": "It's an input.", "g_per_cm3": 2.35}, "pressure": {"method": "The static pressure at that density, in r²SCAN+rVV10 by our DFT code.", "known_error": "It was within 1.5 GPa of VASP's in 19 films. It depends on the quench, and isn't a prediction of a deposited film's stress.", "gpa": -6.8}, "thermal_conductivity": {"method": "Calculated by the harmonic theory of Allen and Feldman, in r²SCAN+rVV10 without spin, by our plane-wave PAW DFT code. That relaxed the cell's atoms again at its volume, to 0.003 eV/Å, and found its force constants by perturbation theory, at 500 eV and the k-point (¼, ¼, ¼). They were interpolated to 4×4×4 wavevectors. The long-ranged forces of the Born charges are left out in this cell, where the filled and empty levels at that k-point, which may be a defect's, lie within 0.5 eV, and the levels there are smeared by 0.05 eV. A mode's diffusivity sums its couplings to the others by the heat flux, and we gave that sum's delta function a Gaussian's standard deviation of 1.3 meV, which is four spacings of the lower half of the modes. The modes have Bose–Einstein statistics, and the structure is frozen at every temperature. Anharmonicity, the long free paths of sound waves, any electrons' heat and a film's interfaces are left out.", "known_error": "It failed its check, and can read far too low. For 17 films of silicon nitride, silicon and carbon at room temperature, it gave a median 0.7 of the measured value, and 0.4 to 1.0 for eight in ten. It told them apart no better than one constant does. Hydrogenated silicon came out at a third of the measured value, and a bulk diamond-like carbon at under a tenth. Three carbon films read 0.8 to 1.5 at room temperature, and 0.4 to 0.9 at 100 K.", "cautions": ["Some of these results are doubtful; see the notes after them."], "at_300_k_w_per_m_k": 0.713, "along_x_y_and_z_at_300_k_w_per_m_k": [0.773, 0.743, 0.624], "by_temperature_w_per_m_k": {"100 K": 0.347, "150 K": 0.506, "200 K": 0.607, "250 K": 0.671, "300 K": 0.713, "400 K": 0.762, "500 K": 0.788, "600 K": 0.803}, "notes_on_the_results": {"cautions": ["In this cell, halving or doubling the Gaussian changes the value at 100 K by 12%."]}}, "notes_on_the_results": {"remarks": ["The cells that count have small voids, as 2% of their volume lies over 2.5 Å from any atom."]}, "run_times": ["r²SCAN+rVV10 relaxation, perturbation theory and Allen–Feldman sums in our DFT code (100 atoms): 595 s on 16 vCPUs (AMD EPYC)."]}